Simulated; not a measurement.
{"formula": "LaMgB5O10", "space_group": "P2_1/c", "property": "electronic permittivity and Born charges", "method": {"name": "HSE06 perturbation theory, with the ions held, on the structure from r²SCAN", "program": "dft", "known_error": "In our tests of HSE06 on 19 crystals without moments, the electronic permittivity was typically 2% from the measured one, and at worst 35% too low."}, "notes": ["The indices and the reflectance, at normal incidence, hold well below the gap and above the vibrations, and the polarisability is by Clausius and Mossotti's relation. A single permittivity is a mean over directions, and the single index and the reflectance follow from the mean electronic permittivity. The principal indices are listed lowest first, and the birefringence is their spread.", "Tensors have x along a and y in the plane of a and b, and a Born tensor is that of the atom at its site's listed position, with a row for each direction of the field. An element's sites are numbered in the structure's order.", "The structure's stability wasn't tested in HSE06.", "The remaining notes are on the crystal's structure and ground state.", "The gap in r²SCAN is typically 20 to 30% too narrow, by our tests."], "structure": {"cell": {"a": 8.815, "b": 7.611, "c": 12.689, "beta": 131.69}, "sites": [["La", "4e", 0.0514, 0.1887, 0.2348], ["Mg", "4e", 0.4889, 0.5872, 0.8793], ["B", "4e", 0.0984, 0.6707, 0.6116], ["B", "4e", 0.1594, 0.5934, 0.0103], ["B", "4e", 0.2683, 0.0335, 0.0517], ["B", "4e", 0.3582, 0.585, 0.2702], ["B", "4e", 0.4881, 0.1851, 0.9159], ["O", "4e", 0.0318, 0.7201, 0.9927], ["O", "4e", 0.0811, 0.1043, 0.9137], ["O", "4e", 0.1238, 0.5346, 0.8954], ["O", "4e", 0.2187, 0.7237, 0.243], ["O", "4e", 0.233, 0.5226, 0.6454], ["O", "4e", 0.318, 0.627, 0.5101], ["O", "4e", 0.3247, 0.5373, 0.1424], ["O", "4e", 0.327, 0.0771, 0.8166], ["O", "4e", 0.4367, 0.1559, 0.1237], ["O", "4e", 0.4392, 0.1524, 0.4314]], "relaxed_in": "r²SCAN", "starting_structure": "a measured one from the Crystallography Open Database"}, "values": {"electronic_permittivity": 2.99, "refractive_index": 1.73, "principal_refractive_indices": [1.714, 1.728, 1.746], "birefringence": 0.032, "reflectance_below_the_gap": 0.071, "electronic_polarisability_Å3_per_formula_unit": 15.1, "electronic_permittivity_tensor": [[2.94, 0, 0.02], [0, 2.99, 0], [0.02, 0, 3.04]], "born_charges_e": [{"site": "La", "mean": 4.11, "tensor": [[3.89, 0.16, 0], [0.19, 4.15, -0.25], [-0.12, -0.24, 4.3]]}, {"site": "Mg", "mean": 2.23, "tensor": [[2.04, -0.1, 0.03], [-0.11, 2.39, -0.05], [0.07, -0.02, 2.27]]}, {"site": "B1", "mean": 2.41, "tensor": [[2.51, 0.18, -0.15], [0.17, 2.5, 0.05], [-0.07, 0, 2.21]]}, {"site": "B2", "mean": 2.24, "tensor": [[1.82, -0.47, -0.28], [-0.67, 1.92, -0.02], [-0.29, 0.08, 2.97]]}, {"site": "B3", "mean": 2.5, "tensor": [[2.73, 0.04, 0.05], [0.01, 2.24, -0.12], [0.25, -0.07, 2.54]]}, {"site": "B4", "mean": 2.47, "tensor": [[2.25, -0.08, 0.08], [-0.02, 2.46, -0.37], [-0.01, -0.14, 2.71]]}, {"site": "B5", "mean": 2.15, "tensor": [[2.27, -0.6, 0.77], [-0.42, 2.4, 0.34], [0.85, 0.25, 1.77]]}, {"site": "O1", "mean": -1.75, "tensor": [[-1.59, 0.56, 0.46], [0.57, -1.8, -0.17], [0.43, -0.26, -1.85]]}, {"site": "O2", "mean": -1.92, "tensor": [[-1.99, 0.31, -0.25], [0.27, -1.77, 0.42], [-0.21, 0.35, -2.0]]}, {"site": "O3", "mean": -2.04, "tensor": [[-1.41, 0.46, 0.47], [0.55, -2.19, -0.43], [0.58, -0.45, -2.51]]}, {"site": "O4", "mean": -1.81, "tensor": [[-1.91, 0.3, -0.04], [0.34, -1.8, 0.5], [-0.09, 0.44, -1.72]]}, {"site": "O5", "mean": -1.8, "tensor": [[-2.13, 0.45, 0.37], [0.39, -1.69, -0.02], [0.28, -0.09, -1.59]]}, {"site": "O6", "mean": -1.79, "tensor": [[-2.12, -0.61, -0.56], [-0.5, -1.68, 0.05], [-0.61, 0.02, -1.57]]}, {"site": "O7", "mean": -1.7, "tensor": [[-1.35, 0.26, 0.21], [0.25, -1.15, 0.28], [0.18, 0.09, -2.61]]}, {"site": "O8", "mean": -1.72, "tensor": [[-1.49, 0.36, -0.36], [0.32, -2.14, -0.56], [-0.33, -0.61, -1.54]]}, {"site": "O9", "mean": -1.75, "tensor": [[-1.8, -0.24, -0.6], [-0.24, -1.66, -0.15], [-0.65, -0.08, -1.79]]}, {"site": "O10", "mean": -1.82, "tensor": [[-1.72, -0.37, -0.2], [-0.36, -2.18, 0.14], [-0.25, 0.14, -1.58]]}]}, "ground_state": {"method": "r²SCAN", "program": "dft", "energy_above_hull_meV_per_atom": 0, "magnetic_order": "none"}, "run_times": {"this_property": ["HSE06 single point (68 atoms, 4 k-points): 23 s on 16 vCPUs (AMD EPYC).", "HSE06 DFPT permittivity and Born charges with their ground state (68 atoms, 4 k-points, further k-points of its own for the field's response): 4.1 min on 16 vCPUs (Intel Xeon).", "Together these used 71 vCPU-minutes."]}}